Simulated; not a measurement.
{"formula": "La2Ir3ZnAs4", "space_group": "P-4m2", "property": "optical response and colour of a metal", "method": {"name": "r²SCAN", "program": "dft", "known_error": "In our tests on 21 metals, its reflectance near 633 nm missed the measured one by 4 percentage points in the median, but by 19 to 28 in copper, TiN and AuAl₂, and in an earlier test by 38 in VN."}, "notes": ["The spectrum is that of independent particles, without local fields or spin–orbit coupling. The free electrons' damping isn't calculated, but taken as 0.1 eV. The transitions between bands are smeared by 0.1 eV, and their lifetimes, which would smooth peaks and dips, are left out.", "A reflectance is a flat surface's at normal incidence, and the colour is that of its mirror reflection in daylight. They and ε are means over polarisations. The film is free-standing and has that mean ε, and the sunlight is AM1.5G. The sphere is far smaller than the wavelength, and a value for a range is a mean over photon energy.", "r²SCAN misplaces the f levels of La, so the transitions from or to them are unreliable.", "The lowest plasmon is taken as the first energy at which ε₁ rises through zero with an ε₂ under 2, or under 5 if that zero is sharp. The strongest peak of energy loss can lie far higher. Over 8 eV ε₁ often grazes zero, so the plasmon can be many eV wide, and another zero could have counted. Its energy hasn't been tested against measurement."], "values": {"unscreened_plasma_energy_of_free_electrons_eV": 4.13, "least_unscreened_plasma_energy_over_polarisations_eV": 3.19, "polarisation_of_plasmon_and_onset": "across c", "lowest_plasmon_eV": 16.62, "interband_onset_eV": null, "reflectance_percent": {"450 nm": 41, "550 nm": 40, "633 nm": 43, "650 nm": 43}, "permittivity_at_633_nm": {"ε1": 4.5, "ε2": 14}, "interband_ε2": {"0.5 eV": 45, "0.75 eV": 28, "1 eV": 20, "1.25 eV": 19, "1.5 eV": 15, "2 eV": 14, "3 eV": 14, "5 eV": 9.5}, "colour_CIELAB": {"L*": 70, "a*": 3, "b*": 1, "C*": 3}, "sunlight_absorbed_by_an_opaque_piece_percent": 49, "daylight_through_a_10_nm_film_percent": 34, "width_of_hyperbolic_range_eV": 0.0, "absorption_of_a_small_sphere_in_water_um2_per_um3": {"400 to 700 nm": 14, "700 to 1350 nm": 8.0}, "mean_interband_ε2_from_800_to_2500_nm": 23}, "structure": {"cell": {"a": 4.385, "c": 9.915}, "sites": [["La", "2g", 0, 0.5, 0.2559], ["Ir", "1a", 0, 0, 0], ["Ir", "2g", 0, 0.5, 0.6132], ["Zn", "1b", 0.5, 0.5, 0], ["As", "1c", 0.5, 0.5, 0.5], ["As", "1d", 0, 0, 0.5], ["As", "2g", 0, 0.5, 0.8632]], "relaxed_in": "r²SCAN", "starting_structure": "a calculated one from the Alexandria database"}, "ground_state": {"method": "r²SCAN", "program": "dft", "energy_above_hull_meV_per_atom": 97, "magnetic_order": "none"}, "notes_on_the_results": {"notes": ["The free electrons' plasma energy is 4.13 eV (4.5 across c and 3.2 along c). The plasmon is given for light polarised across c, where the crystal conducts best. That polarisation's ε₁ first rises through zero at 1.67 eV, but with an ε₂ of 13 that is too damped to count as a plasmon. The lowest zero that is sharp, or has little loss, is the plasmon at 16.62 eV.", "Up to 8 eV, the mean ε₂ of the transitions between bands has a local peak of 11 at 6.7 eV. For light polarised across c, the ε₂ of the transitions between bands is already over 1 at 0.3 eV, the lowest energy that is looked at, so no onset is given. A clear window, in which it stays under 1 just above the plasmon, is looked for only where the plasmon lies under 5 eV.", "At 633 nm, depending on the polarisation, it reflects 42% across c and 46% along c, a contrast of 3 points by the unrounded values.", "The absorption of a small sphere of it in water has no strong, clear peak between 0.5 and 5 eV, but rises to 48 μm² per μm³ by 5 eV. The sphere's plasmon needs ε₁ near −3.5 and a small ε₂.", "From 1.06 eV to 1.66 eV, ε₁ is negative for one polarisation and positive for another, and that is the widest of several such stretches. But to count as hyperbolic it has to be larger in size than ε₂ in both, and no such range is 0.05 eV wide. Within that stretch it comes nearest at 1.51 eV, where ε is −2.2 + 15i across c and 2.5 + 18i along c."]}, "run_times": {"this_property": ["r²SCAN single point with independent-particle optics (10 atoms, 294 k-points, 147-point k-mesh for the optics, 169 bands, k·p interpolation between the k-points): 98 s on 4 vCPUs (AMD EPYC)."]}}